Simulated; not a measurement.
{"material": "amorphous SiO₂/largely crystalline HfO₂ with an oxide layer of P, at 3.6×10¹⁴ cations/cm²", "family": "thinner and thicker dipole layers between amorphous silica and largely crystalline hafnia", "design": {"dopant": "P", "codopant": null, "share": 50, "cations": 4}, "added_cations_1e14_per_cm2": {"P": 3.63}, "method": "Learned potentials made this structure. NEP89 quenched the two films, and PET-MAD relaxed them, and then, with every mass set to 25 u, melted the middle of the stack at 5000 K, held it at 3200 K for 4.5 ps, cooled it to 1400 K in 9 ps and then to 100 K, and relaxed it. r²SCAN at 500 eV (PAW, Γ point, dipole correction) then relaxed it for up to 12 steps, towards 0.12 eV/Å. Atoms tagged 0 stayed where the potentials put them, and those tagged 2 moved as one body. The undoped stacks' and crystalline oxides' values were calculated beforehand in the DFT code, with the same PAW files. A threshold shift is the vacuum step of a blank, which is the same stack with a layer of HfO₂, less this stack's. In trials with P alone, at eight cations a cell, no chain of bonds joined the silica to the hafnia in 3 of 16 cells. The shift of such a cell is that of two separate faces with the oxide between them, and not of a bonded gate stack. The blank's layer has as many cations as this one. What HSE06 adds to the blank is taken from a blank with eight. No cell was tested for whether bonds still join the silica to the hafnia.", "check_against_measurements": "At this dose the method failed its check. With La, Al and Y, mean shifts from the blank were 0.165 V off, where predicting no shift gives 0.166, though the three came out in the measured order. From the stack with no layer, which wasn't the check's zero, they were 0.05 V off. The measured values were interpolated or scaled from other doses, and the other elements and quantities are unchecked at this one. No measured shift was compared for P.", "limits": "There is no silicon channel, gate metal or fixed charge, and the layer was put at the interface by hand. The potentials have no explicit long-range electrostatics. PET-MAD's energies favour large dipoles more than r²SCAN's do, so it probably exaggerates differences between layers. The slab's free faces can set its gap. The melt's height is fixed by an assumed volume for each oxide, which the added thickness mostly repeats.", "note": "This is one small glass. Its step scatters from glass to glass by 0.6 to 1.2 V, depending on the layer, so only the mean of many is a prediction. A state's shares are as the DFT code divides it among the atoms, and another division would give other shares.", "zero_of_the_shifts": "The blank only adds HfO₂ to HfO₂, which should shift nothing, yet its vacuum step lies 0.21 ± 0.05 V from that of the stack with no layer, for an unknown cause. So the zero of these shifts is unsure by about that much, and those from the blank were mostly more negative than the measured ones.", "threshold_shift_of_all_cells_V": {"mean": -0.43, "standard_error": 0.091, "cells": 123, "mean_from_the_stack_with_no_layer": -0.207}, "r2SCAN": {"vacuum_step_hafnia_less_silica_eV": -2.199, "slab_gap_eV": 3.667, "highest_filled_state_shares": {"O": 0.94, "Si": 0.01, "Hf": 0.01, "P": 0.05}, "lowest_empty_state_shares": {"O": 0.4, "Si": 0.0, "Hf": 0.6, "P": 0.0}, "threshold_shift_V": 0.811, "largest_force_left_eV_per_angstrom": 0.113, "dopants": {"P": {"effective_coordination_number": 3.8, "oxygen_bond_angstrom": 1.536, "share_of_its_oxygens_on_Si": 0.13, "share_of_its_oxygens_on_Hf": 0.67}}, "Si_O_Si_bridges": 47, "oxygens_on_one_Si": 2, "O_O_bonds": 0}, "structure_from_the_learned_potentials": {"cell_angstrom": [10.5, 10.5, 28.0], "elements": "O O Si O Si O O O O O Si Si O O O O O O O Si O O Si O O O O O Si O O O O Si O Si O Si O O Si O O O Si O O O Si O Si Si Si Si Si O O O O O O O O O Si Si Si Si O Si O Si O O O Hf O O O O O O O Hf Hf O O O O O Hf Hf O O O O O O Hf Hf O O Hf O Hf O O Hf Hf O Hf Hf O O Hf O Hf O O Hf O O O O O O Hf O Hf O O Hf O O O Hf O Hf Hf O O Hf Hf O P O P O O O O P O O O O O P", "tags": "11101100100001111100010011001010101110101001101101000000001100000111111121221212111222211121221111211111122112211222122221212222112211121122211211111111111111", "positions_angstrom": [[3.401, 3.559, 10.838], [10.229, 4.16, 9.13], [2.134, 0.503, 9.29], [2.556, 7.418, 8.475], [1.009, 0.788, 11.858], [7.779, 9.132, 12.128], [2.048, 0.667, 7.648], [3.734, 3.728, 5.715], [1.557, 9.528, 9.608], [0.396, 8.59, 7.431], [4.088, 7.032, 8.125], [5.14, 9.681, 6.596], [4.251, 5.845, 7.038], [2.521, 0.264, 12.268], [5.074, 9.75, 11.883], [0.579, 2.045, 12.848], [0.306, 7.241, 9.781], [1.189, 5.434, 11.602], [7.866, 5.01, 7.326], [4.957, 4.532, 6.399], [5.914, 10.472, 7.798], [7.916, 0.192, 9.396], [1.022, 4.642, 8.288], [4.654, 8.32, 7.335], [6.106, 2.273, 10.084], [6.388, 8.765, 9.869], [7.579, 8.41, 7.626], [7.849, 2.363, 8.065], [9.336, 9.024, 12.64], [9.134, 9.117, 5.554], [10.392, 10.115, 12.035], [1.551, 3.405, 7.377], [7.505, 4.47, 9.58], [1.189, 8.236, 8.779], [9.308, 9.02, 14.294], [8.981, 4.131, 10.17], [5.964, 7.198, 11.806], [7.139, 3.821, 8.145], [3.572, 6.106, 11.436], [9.204, 5.132, 5.183], [2.562, 4.986, 10.854], [6.347, 9.361, 5.52], [3.873, 10.435, 5.923], [2.203, 5.068, 9.269], [6.324, 8.757, 11.481], [7.524, 7.031, 5.439], [5.648, 4.562, 11.351], [1.168, 1.362, 10.311], [2.306, 0.413, 6.065], [3.64, 0.556, 9.94], [7.704, 5.474, 5.777], [7.001, 9.549, 8.621], [0.225, 5.644, 5.57], [2.143, 3.384, 5.835], [7.676, 8.526, 6.001], [5.615, 3.677, 7.616], [6.231, 4.824, 5.371], [2.024, 1.841, 5.331], [4.986, 6.491, 9.386], [8.74, 2.537, 10.573], [0.423, 7.21, 5.114], [0.58, 5.734, 7.164], [1.295, 9.807, 5.399], [1.266, 4.502, 5.006], [0.193, 8.676, 5.839], [5.124, 6.088, 10.982], [10.462, 6.446, 11.195], [7.633, 1.778, 9.61], [9.227, 5.372, 11.17], [4.99, 3.081, 11.066], [4.7, 1.831, 12.082], [4.0, 0.446, 11.568], [9.194, 6.893, 21.16], [2.4, 2.8, 17.292], [7.444, 9.646, 22.933], [5.697, 8.357, 22.553], [3.953, 2.891, 19.304], [2.198, 4.373, 20.97], [7.698, 2.677, 15.712], [3.948, 1.963, 22.992], [9.723, 3.62, 16.816], [0.41, 3.066, 18.942], [7.624, 3.05, 18.618], [9.2, 3.115, 22.558], [0.446, 0.529, 21.459], [5.702, 4.365, 20.973], [0.45, 1.963, 22.987], [7.78, 10.287, 15.931], [5.497, 2.656, 17.304], [9.233, 0.953, 17.646], [9.195, 8.358, 22.552], [9.219, 9.74, 18.776], [3.941, 9.648, 22.928], [7.445, 7.206, 22.98], [3.89, 5.494, 19.213], [0.289, 8.41, 19.024], [3.934, 10.497, 19.321], [2.046, 5.388, 17.194], [7.446, 5.774, 21.453], [7.252, 1.439, 17.211], [7.391, 0.312, 19.287], [1.822, 4.53, 14.681], [5.897, 9.445, 18.855], [0.493, 0.386, 19.325], [2.035, 9.564, 18.9], [3.943, 7.208, 22.979], [3.946, 4.403, 22.925], [2.208, 4.087, 18.875], [0.578, 1.741, 17.317], [0.442, 9.649, 22.924], [3.944, 5.776, 21.453], [0.527, 6.953, 17.665], [7.672, 8.35, 18.622], [7.45, 1.961, 22.994], [3.947, 0.529, 21.465], [0.448, 4.404, 22.921], [3.992, 6.539, 17.425], [5.7, 9.616, 20.975], [2.197, 6.896, 21.155], [5.7, 3.112, 22.56], [2.199, 1.644, 21.171], [5.411, 7.859, 17.733], [5.696, 6.89, 21.163], [9.224, 6.107, 17.744], [2.194, 9.619, 20.97], [9.198, 4.368, 20.97], [2.199, 3.115, 22.556], [5.699, 1.64, 21.178], [3.918, 1.521, 17.818], [0.337, 1.61, 15.305], [9.197, 1.644, 21.174], [7.448, 0.527, 21.466], [0.606, 5.582, 19.303], [2.171, 0.323, 17.343], [7.354, 5.492, 19.298], [2.195, 8.36, 22.549], [2.535, 7.875, 17.958], [5.782, 4.034, 18.816], [0.445, 5.778, 21.448], [7.451, 4.402, 22.928], [9.19, 9.619, 20.973], [7.301, 6.657, 17.364], [9.237, 4.333, 18.821], [0.446, 7.208, 22.975], [10.03, 1.975, 14.036], [8.063, 5.165, 15.677], [8.584, 9.038, 15.661], [5.548, 0.198, 17.351], [8.876, 1.149, 13.689], [3.408, 6.412, 15.488], [9.682, 8.851, 16.782], [2.015, 5.708, 15.51], [9.987, 7.58, 12.246], [5.705, 5.358, 17.266], [7.651, 7.825, 15.749], [0.902, 6.778, 15.634], [9.562, 3.53, 14.308], [8.709, 3.822, 15.622]]}, "structure_after_r2SCAN": {"cell_angstrom": [10.5, 10.5, 28.0], "elements": "O O Si O Si O O O O O Si Si O O O O O O O Si O O Si O O O O O Si O O O O Si O Si O Si O O Si O O O Si O O O Si O Si Si Si Si Si O O O O O O O O O Si Si Si Si O Si O Si O O O Hf O O O O O O O Hf Hf O O O O O Hf Hf O O O O O O Hf Hf O O Hf O Hf O O Hf Hf O Hf Hf O O Hf O Hf O O Hf O O O O O O Hf O Hf O O Hf O O O Hf O Hf Hf O O Hf Hf O P O P O O O O P O O O O O P", "tags": "11101100100001111100010011001010101110101001101101000000001100000111111121221212111222211121221111211111122112211222122221212222112211121122211211111111111111", "positions_angstrom": [[3.415, 3.538, 10.792], [10.229, 4.16, 9.127], [2.179, 0.484, 9.257], [2.556, 7.418, 8.475], [1.037, 0.753, 11.748], [7.799, 9.098, 12.047], [2.048, 0.667, 7.648], [3.734, 3.728, 5.715], [1.606, 9.515, 9.61], [0.396, 8.59, 7.431], [4.088, 7.032, 8.125], [5.14, 9.681, 6.596], [4.251, 5.845, 7.038], [2.535, 0.245, 12.212], [5.091, 9.741, 11.876], [0.571, 2.018, 12.699], [0.3, 7.229, 9.757], [1.195, 5.404, 11.57], [7.866, 5.01, 7.326], [4.957, 4.532, 6.399], [5.914, 10.472, 7.798], [7.919, 0.179, 9.401], [1.022, 4.642, 8.288], [4.654, 8.32, 7.335], [6.107, 2.253, 10.072], [6.356, 8.755, 9.842], [7.579, 8.41, 7.626], [7.849, 2.363, 8.065], [9.365, 9.008, 12.504], [9.134, 9.117, 5.554], [10.421, 10.081, 11.892], [1.551, 3.405, 7.377], [7.502, 4.468, 9.58], [1.189, 8.236, 8.779], [9.399, 9.061, 14.149], [8.98, 4.12, 10.162], [5.956, 7.186, 11.798], [7.139, 3.821, 8.145], [3.573, 6.077, 11.435], [9.204, 5.132, 5.183], [2.574, 4.961, 10.83], [6.347, 9.361, 5.52], [3.873, 10.435, 5.923], [2.214, 5.07, 9.252], [6.32, 8.735, 11.448], [7.524, 7.031, 5.439], [5.648, 4.543, 11.345], [1.202, 1.365, 10.233], [2.306, 0.413, 6.065], [3.684, 0.55, 9.909], [7.704, 5.474, 5.777], [7.001, 9.549, 8.621], [0.225, 5.644, 5.57], [2.143, 3.384, 5.835], [7.676, 8.526, 6.001], [5.615, 3.677, 7.616], [6.231, 4.824, 5.371], [2.024, 1.841, 5.331], [4.983, 6.486, 9.388], [8.744, 2.529, 10.563], [0.423, 7.21, 5.114], [0.58, 5.734, 7.164], [1.295, 9.807, 5.399], [1.266, 4.502, 5.006], [0.193, 8.676, 5.839], [5.125, 6.068, 10.973], [10.473, 6.415, 11.158], [7.636, 1.767, 9.603], [9.23, 5.356, 11.164], [4.998, 3.064, 11.046], [4.7, 1.824, 12.077], [4.025, 0.435, 11.535], [9.205, 6.802, 20.899], [2.387, 2.713, 17.043], [7.456, 9.555, 22.672], [5.708, 8.266, 22.293], [3.951, 2.794, 19.048], [2.21, 4.282, 20.709], [7.706, 2.606, 15.495], [3.96, 1.872, 22.731], [9.732, 3.567, 16.582], [0.412, 2.982, 18.7], [7.624, 2.984, 18.387], [9.212, 3.023, 22.297], [0.457, 0.438, 21.198], [5.714, 4.274, 20.712], [0.461, 1.872, 22.726], [7.795, 10.209, 15.763], [5.504, 2.581, 17.07], [9.235, 0.9, 17.457], [9.206, 8.267, 22.291], [9.227, 9.652, 18.535], [3.953, 9.556, 22.667], [7.457, 7.114, 22.719], [3.903, 5.403, 18.942], [0.308, 8.319, 18.788], [3.939, 10.42, 19.061], [2.064, 5.292, 16.939], [7.457, 5.683, 21.193], [7.254, 1.362, 16.986], [7.388, 0.223, 19.037], [1.84, 4.394, 14.458], [5.898, 9.36, 18.591], [0.514, 0.292, 19.075], [2.049, 9.47, 18.637], [3.955, 7.116, 22.719], [3.958, 4.312, 22.664], [2.207, 3.995, 18.618], [0.582, 1.638, 17.082], [0.453, 9.557, 22.663], [3.956, 5.685, 21.193], [0.545, 6.868, 17.423], [7.677, 8.279, 18.351], [7.462, 1.87, 22.734], [3.958, 0.438, 21.205], [0.459, 4.313, 22.66], [4.003, 6.452, 17.143], [5.711, 9.525, 20.714], [2.208, 6.805, 20.895], [5.712, 3.02, 22.299], [2.21, 1.552, 20.91], [5.415, 7.771, 17.479], [5.707, 6.798, 20.902], [9.233, 6.035, 17.523], [2.205, 9.528, 20.709], [9.21, 4.277, 20.709], [2.21, 3.024, 22.295], [5.711, 1.549, 20.917], [3.92, 1.44, 17.549], [0.225, 1.49, 15.096], [9.208, 1.553, 20.913], [7.459, 0.435, 21.206], [0.63, 5.493, 19.048], [2.163, 0.225, 17.084], [7.346, 5.421, 19.038], [2.206, 8.268, 22.288], [2.548, 7.779, 17.706], [5.772, 3.967, 18.556], [0.457, 5.687, 21.187], [7.462, 4.311, 22.667], [9.202, 9.528, 20.712], [7.315, 6.572, 17.1], [9.244, 4.246, 18.568], [0.458, 7.117, 22.715], [9.97, 1.92, 13.816], [8.043, 5.091, 15.464], [8.627, 8.985, 15.47], [5.553, 0.118, 17.109], [8.803, 1.137, 13.418], [3.397, 6.312, 15.215], [9.722, 8.785, 16.583], [2.014, 5.595, 15.253], [10.014, 7.556, 12.203], [5.706, 5.276, 16.998], [7.714, 7.757, 15.498], [0.886, 6.648, 15.384], [9.545, 3.483, 14.089], [8.702, 3.756, 15.402]]}, "run_times": ["melt and quench of 2 cells with the learned potential PET-MAD, 64 runs (158 atoms): 2,179 to 6,415 s each on 4 vCPUs (AMD EPYC, Intel Xeon).", "r²SCAN relaxation, 128 runs (158 atoms): 103 to 735 s each on 16 vCPUs (AMD EPYC, Intel Xeon).", "HSE06 single point, 4 runs (158 atoms): 361 to 470 s each on 16 vCPUs (AMD EPYC)."]}